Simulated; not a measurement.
{"formula": "Ag2BeSnSe4", "space_group": "I-4", "property": "surface energy and band edges", "of": {"face": "(1 0 2)", "terminations": ["Se, with Ag2BeSnSe2 at 0.24 Å beneath it as cut", "Se, with Ag2BeSnSe2 at 0.18 Å beneath it as cut"]}, "method": {"name": "r²SCAN+rVV10 on a slab, with HSE06 for the band edges that are marked so", "program": "dft", "known_error": "In our tests on ten faces, ionisation energies were on average 0.4 eV off in HSE06 and 0.8 in r²SCAN, and up to 1.1 and 1.7 too low (MgO), and seven faces' affinities 0.3 and 0.4 eV off on average, and up to 0.9 and 1.2; the surface energy is untested."}, "notes": ["The band edges are the crystal's own, and leave out the face's states in the gap, which either side may hold.", "The cut breaks 4.2 Ag–Se (2.63 to 2.65 Å), 2.1 Be–Se (2.23 Å) and 2.1 Sn–Se (2.56 Å) bonds per nm², for the two new faces together.", "The slab's two sides differ, so its energy and stress are their means, and any pair of numbers is in the order of the terminations.", "The slab is bare and stoichiometric. A learned potential (PET-OMat) chose its cut and starting positions, from which r²SCAN+rVV10 relaxed it, with its middle held. A reconstruction may have been missed.", "The values leave out spin–orbit coupling.", "The remaining notes are on the crystal's structure and ground state.", "r²SCAN+rVV10 puts Cu's and Ag's filled d levels too high, so such a compound's gap is typically 0.6 to 1.1 eV too narrow, and can close."], "caution": "Some of these results are doubtful; see the notes after them.", "structure": {"cell": {"a": 5.965, "c": 10.844}, "sites": [["Ag", "2a", 0, 0, 0], ["Ag", "2c", 0, 0.5, 0.25], ["Be", "2b", 0, 0, 0.5], ["Sn", "2d", 0, 0.5, 0.75], ["Se", "8g", 0.2159, 0.227, 0.6127]], "relaxed_in": "r²SCAN+rVV10", "starting_structure": "a calculated one from the Alexandria database", "slab": {"atoms": 72, "thickness_A": 18.1, "surface_cell": {"a": 5.96, "b": 16.12, "gamma": 90.0}}}, "values": {"mean_surface_energy_J_per_m2": 0.56, "ionisation_energy_eV": [5.76, 5.91], "electron_affinity_eV": [4.89, 5.05], "ionisation_energy_hse06_eV": [6.09, 6.24], "electron_affinity_hse06_eV": [4.65, 4.81], "filled_surface_states_above_valence_top_eV": 0.31, "mean_tensile_surface_stress_averaged_over_directions_N_per_m": 0.4, "outer_atoms_move_out_from_slab_middle_A": [{"Se": 0.33}, {"Se": 0.09}]}, "ground_state": {"method": "r²SCAN+rVV10", "program": "dft", "energy_above_hull_meV_per_atom": 15, "magnetic_order": "none"}, "notes_on_the_results": {"notes": ["Relaxing moves Sn atoms by up to 1.1 Å, so the values are of a face that has rearranged, and may no longer end as it was cut.", "Another cut of this face, which the learned potential puts about as low or lower, wasn't calculated to the end or failed a check."]}, "run_times": {"this_property": ["The learned potential PET-OMat, first guess at the structure, which DFT may not use (8 atoms): 9 s on 4 vCPUs (AMD EPYC).", "The learned potential PET-OMat, screening and relaxations of candidate slabs, 5 runs (at most 128 atoms): from 67 s (1 face) to 9.0 min (14 faces) on 16 vCPUs, summing to 14 min.", "r²SCAN+rVV10 single point, 45 runs: from 13 s (16 atoms, 85 k-points) to 32 min (144 atoms, 20 k-points, cell with vacuum) on 16 vCPUs, summing to 2.9 h.", "r²SCAN+rVV10 single point, 4 runs (8 atoms): from 38 s (200 k-points) to 51 s (175 k-points) on 4 vCPUs (Intel Xeon), summing to 2.9 min.", "r²SCAN+rVV10 relaxation in a fixed cell, 7 runs (cell with vacuum): from 58 s (24 atoms, 36 k-points, 4 steps) to 4.6 min (72 atoms, 8 k-points, 8 steps) on 16 vCPUs (Intel Xeon), summing to 18 min.", "HSE06 single point with band energies (8 atoms, 75 k-points, bands at 2 k-points): 45 s on 16 vCPUs (Intel Xeon).", "r²SCAN+rVV10 single point with band energies, 2 runs (8 atoms, bands at 1 k-point): 13 s (75 k-points) and 14 s (5×5×5 k-mesh) on 4 vCPUs (Intel Xeon).", "r²SCAN+rVV10 single point with band energies, 2 runs (bands at 22 k-points, cell with vacuum): 2.6 min (48 atoms, 15 k-points) and 6.0 min (72 atoms, 10 k-points) on 16 vCPUs (Intel Xeon).", "HSE06 single point, 3 runs (cell with vacuum): from 1.8 min (24 atoms, 9 k-points) to 3.1 min (48 atoms, 3 k-points) on 16 vCPUs (Intel Xeon), summing to 7.7 min.", "Together these used 59 vCPU-hours.", "These runs were for 10 cuts of its faces together."]}}